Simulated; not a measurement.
{"formula": "YSn3", "space_group": "Pm-3m", "property": "plasma frequency and Fermi velocity", "method": {"name": "r²SCAN", "program": "The DFT code and BoltzTraP2 26.3.1", "known_error": "In our tests on 28 metals, its plasma frequencies missed the measured ones by 13% in the median and were mostly too high, most of all in the magnets Fe and FeSn, at 1.7 and 2.6 times the measured."}, "notes": ["BoltzTraP2 interpolated the bands from 1240 irreducible k-points. The sums over the Fermi surface are at 300 K, without spin–orbit coupling. The plasma frequency is Drude's, unscreened. All electrons are taken to have one mean free path λ, which isn't calculated. Correlations that make electrons heavier are left out.", "The remaining notes are on the crystal's structure and ground state.", "The measured crystal that matches it was made under high pressure, and may be only metastable at normal pressure.", "A real form can lie above another if it is made at high pressure or temperature. DFT can also misrank two forms, as r²SCAN puts rutile above anatase, and hcp Co above bcc.", "r²SCAN puts grey tin, the reference for Sn, about 0.1 eV per atom too far below white tin, the metal (against the real difference in Mehl et al., arXiv:2010.07168). So a metal's formation energy can be about 0.1 eV too high for each Sn atom, as our fit to measured intermetallics also finds, with a wide scatter. That changes its energy above the hull only where elemental Sn is a competing phase."], "caution": "The crystal's structure or ground state is in some doubt; see the notes after the results.", "structure": {"cell": {"a": 4.696}, "sites": [["Y", "1a", 0, 0, 0], ["Sn", "3c", 0, 0.5, 0.5]], "relaxed_in": "r²SCAN", "starting_structure": "a measured one from the Crystallography Open Database"}, "values": {"plasma_frequency_eV": 7.67, "rms_fermi_velocity_1e5_m_per_s": 10.4, "resistivity_times_mean_free_path_1e-16_ohm_m2": 9.29}, "ground_state": {"method": "r²SCAN", "program": "dft", "energy_above_hull_meV_per_atom": 82, "magnetic_order": "none"}, "notes_on_the_results": {"notes": ["The remaining notes are on the crystal's structure and ground state.", "Another structure of this formula, one built by analogy with a form of YGe₃, in space group Cmcm, lies 77 meV per atom below the crystal."]}, "run_times": {"this_property": ["r²SCAN single point with band energies, 8 runs (4 atoms, 500 k-points): from 6 s (bands at 40 k-points) to 15 s (bands at 489 k-points) on 4 vCPUs (AMD EPYC), summing to 91 s.", "r²SCAN single point with band energies (4 atoms, 500 k-points, bands at 1,240 k-points): 8 s on 16 vCPUs (AMD EPYC).", "BoltzTraP2, band interpolation and Boltzmann transport, 5 runs (4 atoms, 3 bands): from 9 s (40 irreducible k-points) to 31 s (1,240 irreducible k-points) on 4 vCPUs (AMD EPYC), summing to 76 s.", "Together these used 13 vCPU-minutes."]}}